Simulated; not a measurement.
{"step": "C2H6* → 2 CH3*", "face": "CoSi(100)", "about": "Part of a network of reactions for the thermal atomic layer deposition of CoSi on itself. The slab was cut from the crystal at rev-vdW-DF2's lattice (a = 4.419 Å), and is 7.5 Å thick, with its lowest 50% of atoms held and Co and Si outermost. In rev-vdW-DF2 it had the lowest surface energy, by only 1 to 3%, of 29 endings of 6 low-index faces that aren't polar, each in its smallest cell, at chemical potentials midway between those of the film's equilibria with its two neighbouring solids. In rev-vdW-DF2's tests of this slab with Cl, CO and an adatom, a finer k-mesh than the energies' moved an energy of adsorption by up to 0.008 eV (0.5%), a wider cell (where the site was the same) by 0.005 eV (0.3%), and more held layers by 0.01 eV (0.7%), where the percentages are of those energies' mean size. The clean slab has no moment in rev-vdW-DF2, but r²SCAN+rVV10 has a magnetic state that is 20 meV an atom lower, which isn't used.", "method": "Plane-wave PAW DFT in our DFT code. rev-vdW-DF2 made the structures and vibrations, from starts that learned potentials proposed, and r²SCAN+rVV10, optB88-vdW and RPBE are single points on those structures. optB88-vdW is close kin to rev-vdW-DF2, so their agreement shows little, and RPBE has no dispersion, so it binds large fragments too weakly. A star marks what is adsorbed. Each fragment is alone in its cell on a clean face, where a film that grows is crowded and rough. Energies are electronic, with no zero-point energy unless they say so. The slab is Co48Si48, with its lowest 48 atoms held, in a cell of 1.17 nm² by 25 Å, with a dipole correction. Its k-mesh is 2×2 shifted for structures and 3×3 for energies, which are extrapolated from a Gaussian smearing of 0.2 eV. Each energy had a search for lower electronic states. rev-vdW-DF2's also tested for a magnet, and the other methods have spin only where it found one. Wavenumbers are with the slab held still, so by the reduced mass the stretch of a bond to one of its atoms is too low, by up to about half where that atom is much the lighter. Reactants and products are each at their lowest found, and apart, from runs that aren't among those timed here. Free molecules and solids were relaxed in rev-vdW-DF2 too, in cells and meshes of their own, and each method has one cutoff for them and the slab. Atoms count as bonded within 1.22 times the sum of their covalent radii plus 0.1 Å, and hollows of different stacking aren't told apart.", "search": "The learned potential PET-MAD began 18 scans and 40 guesses with the bonds half made, and refined the lowest, which it also tried at 24 other places. Another learned potential climbed from 32 copies of the lowest tops. DFT tried 1 of the lowest paths, and a lower one may exist. Moves between sites and conformers are taken to be faster than the step. One calculator jumped between all these structures, which is the likely cause of any warning on its trajectory's energy.", "known_errors": ["Against 15 barriers of small molecules on Ru, Rh, Ir and NiAl, derived from measurements (three are those of functionals that match molecular beams, one of them RPBE), the mean absolute error was 0.41 eV (46% of the mean size) in rev-vdW-DF2, 0.50 (55%) in r²SCAN+rVV10, 0.35 (39%) in optB88-vdW and 0.16 (18%) in RPBE. On average rev-vdW-DF2 put the 7 from the gas 0.56 eV (77%) too low, the 5 splittings on the surface 0.29 eV (31%) too low and the 3 recombinations 0.28 eV (22%) too high. In rev-vdW-DF2, 29 differences between them of over 0.2 eV (0.87 on average) were 58% off, and 86% had the right sign. So rev-vdW-DF2 missed our pass mark (0.2 eV and 25%, with differences under 50% off and 85% right in sign). RPBE met it. Trends between faces are barely tested. No measured case had a halogen, a precursor or a large ligand, or was on Mo or a silicide.", "A random 162 steps were searched again on PET-MAD alone, about three times as hard and from another seed. In rev-vdW-DF2 its top was over 0.1 eV lower (about 14% of a typical barrier) in 24, and that much higher in 11. Only 10 of the lower ones were converged saddles that lead to the products, and those were at most 0.5 eV lower.", "As a test of the program alone, VASP made r²SCAN+rVV10 single points on the same structures for 1099 steps of smaller fragments without spin. Its barriers differed from our DFT code's by a mean 0.004 eV (0.6% of their mean size), and by at most 0.03."], "outcome": "The top is a saddle that was converged on DFT's forces, with a negative curvature along its mode. DFT relaxations from its two sides gave the structures before and after it. Those could stop at 0.05 eV/Å, so either may be a shelf and no true minimum.", "top_above_the_reactants_eV": {"rev-vdW-DF2": 2.2, "r²SCAN+rVV10": 2.35, "optB88-vdW": 2.23, "RPBE": 2.42, "range": "0.22 eV, 10% of their mean size (0.15 eV without RPBE)"}, "top_above_the_free_molecule_eV": {"rev-vdW-DF2": 1.84, "r²SCAN+rVV10": 1.9, "optB88-vdW": 1.83, "RPBE": 2.56, "range": "0.73 eV, 36% of their mean size (0.07 eV without RPBE)", "signs": "agree"}, "reaction_energy_eV": {"rev-vdW-DF2": -0.02, "r²SCAN+rVV10": -0.2, "optB88-vdW": 0.04, "RPBE": 0.22, "range": "0.42 eV, 350% of their mean size (0.24 eV without RPBE)", "signs": "differ"}, "rates": {"about": "By transition-state theory, at kT/h over the highest in free energy of the top and the two sides, with no tunnelling, diffusion or count of equivalent paths. Where two fragments meet, a constant is per site, and is to be multiplied by both coverages. The adsorbate's atoms vibrate harmonically on a rigid slab, with imaginary modes and those under 50 cm⁻¹ raised to that, which understates the entropy of what is loosely bound.", "°C": [200, 300, 400], "forward": {"rev-vdW-DF2_zero_point_change_to_the_top_eV": -0.07, "rev-vdW-DF2_prefactor_over_the_top_at_300_°C_per_s": "1.3e+12", "log10_rate_constant_per_s": {"rev-vdW-DF2": [-10.6, -6.6, -3.8], "r²SCAN+rVV10": [-12.2, -7.9, -4.9], "optB88-vdW": [-11.0, -6.9, -4.0], "RPBE": [-13.0, -8.6, -5.5], "range": [2.4, 2.0, 1.7], "range_without_RPBE": [1.6, 1.3, 1.1]}}, "backward": {"rev-vdW-DF2_zero_point_change_to_the_top_eV": 0.03, "rev-vdW-DF2_prefactor_over_the_top_at_300_°C_per_s": "5.1e+13", "log10_rate_constant_per_s": {"rev-vdW-DF2": [-10.4, -6.1, -3.1], "r²SCAN+rVV10": [-13.9, -9.0, -5.6], "optB88-vdW": [-10.1, -5.9, -2.9], "RPBE": [-10.2, -6.0, -3.0], "range": [3.8, 3.1, 2.7], "range_without_RPBE": [3.8, 3.1, 2.7]}}, "from_the_gas": {"about": "Of an ideal gas that is trapped at every collision, and then either leaves or takes this step, on 15 sites a nm².", "collisions_per_site_and_s_at_10_Pa": [15000.0, 13000.0, 12000.0], "log10_chance_per_collision": {"rev-vdW-DF2": [-21.8, -18.3, -15.8], "r²SCAN+rVV10": [-22.5, -18.9, -16.3], "optB88-vdW": [-21.7, -18.3, -15.8], "RPBE": [-29.5, -24.7, -21.2], "range": [7.8, 6.4, 5.4], "range_without_RPBE": [0.8, 0.6, 0.5]}}}, "in_rev-vdW-DF2": {"apart": {"C2H6*": "no bond to the slab", "CH3*": "C to 1 Co and 1 Si; H to 1 Co"}, "along_the_path": {"before": {"eV_against_the_top_on_the_structures_mesh": -2.18, "parting_C1–C5_Å": 1.52, "bonded": "no bond to the slab"}, "top": {"eV_against_the_top_on_the_structures_mesh": 0.0, "parting_C1–C5_Å": 2.06, "bonded": "C to 1 Co (×2)"}, "after": {"eV_against_the_top_on_the_structures_mesh": -1.63, "parting_C1–C5_Å": 3.22, "bonded": "C to 1 Co; C to 1 Si"}}, "at_the_top": {"bonds_to_the_slab_Å": {"C1–Co(s)": [2.15], "C5–Co(s)": [2.19]}, "own_bonds_Å": {"C1–H2": 1.1, "C1–H3": 1.09, "C1–H4": 1.1, "C5–H6": 1.1, "C5–H7": 1.1, "C5–H8": 1.1}, "bader_charge_e": -0.15, "bader_charges_e": {"C1": -0.15, "H2": 0.03, "H3": 0.03, "H4": 0.03, "C5": -0.14, "H6": 0.02, "H7": 0.02, "H8": 0.01}, "work_function_eV": {"clean": 4.79, "with_it": 4.45}, "d_band_centre_of_the_bonded_atoms_when_clean_eV": -1.05, "largest_move_of_a_slab_atom_Å": 0.35, "wavenumbers_cm-1": "549i 28 109 127 134 317 350 386 672 746 850 862 1185 1209 1383 1403 1414 1433 2872 2958 2986 3052 3058 3073", "structure_Å": "C1 0.00 0.00 2.16; H2 1.05 -0.27 1.97; H3 -0.19 -0.08 3.23; H4 -0.25 1.02 1.85; C5 -1.38 -1.52 2.20; H6 -2.07 -0.89 2.78; H7 -0.72 -2.08 2.87; H8 -1.98 -2.26 1.65; Co(s) -0.65 -0.79 0.27"}}, "notes": ["In RPBE the reactant lies above the free molecule at this structure, so that method's rates here mean little.", "No barrier was sought between the gas and its adsorbed state."], "run_times": ["a search for a fragment's poses with the learned potential PET-MAD (104 atoms): 229 s on 16 vCPUs (AMD EPYC).", "a search for a step's saddles with the learned potential PET-MAD (104 atoms): 2,953 s on 16 vCPUs (AMD EPYC).", "rev-vdW-DF2 search for a saddle and its ends in our DFT code, with the learned potential PET-MAD choosing the steps (104 atoms): 921 s on 16 vCPUs (AMD EPYC).", "rev-vdW-DF2 relaxation of a slab in our DFT code (96 atoms): 26 s on 16 vCPUs (AMD EPYC).", "rev-vdW-DF2 single point on a slab in our DFT code, with a search for lower electronic states, 3 runs (96 to 104 atoms): 18 to 720 s each on 16 vCPUs (AMD EPYC).", "r²SCAN+rVV10 single point on a slab in our DFT code, with a search for lower electronic states, 2 runs (96 to 104 atoms): 173 to 222 s each on 16 vCPUs (AMD EPYC).", "optB88-vdW single point on a slab in our DFT code, with a search for lower electronic states, 2 runs (96 to 104 atoms): 42 to 50 s each on 16 vCPUs (AMD EPYC).", "RPBE single point on a slab in our DFT code, with a search for lower electronic states, 2 runs (96 to 104 atoms): 36 to 60 s each on 16 vCPUs (AMD EPYC).", "searches for saddles and their ends with a learned potential, and not DFT (104 atoms): 25 s on one shared H100.", "rev-vdW-DF2 force constants of an adsorbate by finite differences in our DFT code, 2 runs (104 atoms): 463 to 543 s each on 16 vCPUs (AMD EPYC)."]}